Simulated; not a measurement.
{"formula": "CsAuF6", "space_group": "R-3", "property": "Seebeck coefficient against doping and temperature", "of": {"carriers": "holes"}, "method": {"name": "Boltzmann equation at a constant relaxation time, on HSE06's bands with spin–orbit coupling, as our own script fitted them to its levels and r²SCAN's", "program": "The DFT code and BoltzTraP2 26.3.1", "known_error": "In our only tests with gaps over 1 eV in r²SCAN, on three oxides and TiCoSb, whose gaps reach 2.2 eV, it fell short of all 14 measured coefficients, typically by a third."}, "notes": ["BoltzTraP2 interpolated the bands from 76 k-points that symmetry leaves distinct, and misses further points near the edges by about 1 meV.", "Each mass is that of one parabolic band with as many holes and the same conductivity or Seebeck coefficient.", "The values without an axis are for grains of all orientations side by side.", "While one sign of carrier conducts, the coefficient depends on how the relaxation time changes with energy, and not on its length. The second set of values has scattering in proportion to the density of states, which in doped crystals missed measurements by more, nearly always falling short, and sometimes had the wrong sign.", "Doping only moves the Fermi level in the static crystal's bands, which is crude at 10²¹ per cm³. Phonon drag and polarons are left out, and whether the crystal can be so doped or so heated isn't calculated.", "The remaining notes are on the crystal's structure and ground state.", "In our tests on compounds of Rh, Ir, Pd, Pt or Au with oxygen or a halogen, the gap in r²SCAN was typically 30 to 50% narrower than HSE06's, which may itself be too wide.", "With spin–orbit coupling a gap in r²SCAN is usually too narrow, so it needn't be nearer the real one than the gap without."], "caution": "Some of these results are doubtful; see the notes after them.", "values": {"net_doping_per_cm3": [1e+18, 1e+19, 1e+20, 1e+21], "seebeck_coefficient_microvolt_per_K": {"300 K": [757, 559, 362, 177], "600 K": [813, 615, 416, 216], "900 K": [832, 634, 435, 234]}, "seebeck_coefficient_with_scattering_by_density_of_states_microvolt_per_K": {"300 K": [680, 482, 286, 107], "600 K": [784, 586, 388, 194], "900 K": [823, 625, 427, 230]}, "seebeck_coefficient_by_axis_microvolt_per_K": {"a": {"300 K": [743, 544, 348, 161], "600 K": [803, 604, 406, 206], "900 K": [824, 626, 427, 226]}, "c": {"300 K": [780, 582, 385, 199], "600 K": [826, 627, 429, 228], "900 K": [842, 643, 444, 243]}}, "conductivity_over_relaxation_time_1e18_per_ohm_m_s": {"300 K": [0.0017, 0.017, 0.17, 1.4], "600 K": [0.00087, 0.0087, 0.086, 0.79], "900 K": [0.0006, 0.006, 0.06, 0.56]}, "conductivity_over_relaxation_time_by_axis_1e18_per_ohm_m_s": {"a": {"300 K": [0.0016, 0.016, 0.15, 1.2], "600 K": [0.00071, 0.0071, 0.07, 0.63], "900 K": [0.00047, 0.0047, 0.047, 0.43]}, "c": {"300 K": [0.0021, 0.021, 0.2, 1.8], "600 K": [0.0012, 0.012, 0.12, 1.1], "900 K": [0.00086, 0.0086, 0.086, 0.81]}}, "fermi_level_below_the_valence_band_top_eV": {"300 K": [-0.17, -0.11, -0.05, 0.01], "600 K": [-0.41, -0.29, -0.17, -0.05], "900 K": [-0.65, -0.48, -0.3, -0.11]}, "conductivity_mass_in_electron_masses": {"300 K": [16, 16, 17, 20], "600 K": [32, 32, 33, 36], "900 K": [47, 47, 47, 50]}, "seebeck_mass_in_electron_masses": {"300 K": [7.7, 7.7, 7.8, 7.9], "600 K": [5.9, 5.9, 5.9, 5.5], "900 K": [4.6, 4.6, 4.6, 4.3]}, "highest_power_factor_over_relaxation_time_1e10_W_per_m_K2_s": {"300 K": 4.4, "600 K": 3.7, "900 K": 3.1}, "doping_at_that_power_factor_per_cm3": {"300 K": 9e+20, "600 K": 1e+21, "900 K": 1e+21}, "seebeck_coefficient_at_that_power_factor_microvolt_per_K": {"300 K": 183, "600 K": 216, "900 K": 234}, "gap_of_these_bands_eV": 4.45}, "structure": {"cell": {"a": 7.864, "c": 7.968}, "sites": [["Cs", "3a", 0, 0, 0], ["Au", "3b", 0, 0, 0.5], ["F", "18f", 0.0496, 0.2165, 0.6411]], "relaxed_in": "r²SCAN", "starting_structure": "a calculated one from the Materials Cloud three-dimensional crystals database, as copied in the data set Massive Atomic Diversity"}, "ground_state": {"method": "r²SCAN", "program": "dft", "energy_above_hull_meV_per_atom": 0, "magnetic_order": "none"}, "notes_on_the_results": {"notes": ["The holes are so heavy that they may hop rather than move in bands, which the calculation assumes.", "The bands are r²SCAN's, corrected by a fit to HSE06's own levels at 44 k-points. Near the edges the fit misses a point that is left out of it by about 1 meV, on average.", "The bands have a gap of 4.45 eV, against a gap of 2.82 eV in r²SCAN with spin–orbit coupling.", "Within 0.3 eV of their top, the valence bands have maxima at the zone-boundary point k = (0, 1, 0.5) (one valley). Here k is in the reciprocal axes of the conventional cell. Valleys with a barrier of under 15 meV between them count as one.", "The highest power factor is sought among the dopings of 10¹⁷ to 10²¹ per cm³ that give the coefficient the carriers' own sign, and leave the Fermi level within 0.5 eV of the gap. At 600 and 900 K it is still rising at one of those limits."]}, "run_times": {"this_property": ["r²SCAN+SOC single point with band energies, 4 runs (8 atoms, 81 k-points): from 7 s (bands at 40 k-points) to 11 s (bands at 50 k-points) on 16 vCPUs (AMD EPYC), summing to 32 s.", "Gaussian-process model of a hybrid's correction to the bands, 3 runs: 1 s each on 4 vCPUs (Intel Xeon), summing to 3 s.", "HSE06+SOC single point with band energies, 2 runs (8 atoms, 54 k-points, light settings): 85 s (bands at 18 k-points) and 92 s (bands at 14 k-points) on 16 vCPUs (AMD EPYC).", "BoltzTraP2, band interpolation and Boltzmann transport (8 atoms, 8 bands, 76 irreducible k-points): 5 s on 4 vCPUs (Intel Xeon).", "BoltzTraP2, band interpolation and search for valleys (8 atoms, 8 bands, 76 irreducible k-points): 2 s on 4 vCPUs (Intel Xeon).", "Together these used 56 vCPU-minutes."]}}